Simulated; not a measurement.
{"series": "Splitting the dimer of M(SiH3)4, in the gas", "what_changes": "the central atom, M", "about": "These values are gathered from the members' own records, and the series may have further members that aren't given here. A pair of members is compared in the methods that have both. The methods disagree on it if two put it in opposite orders, each by more than any stated margin, and it's otherwise too close to tell if one is within that margin. Signs are counted likewise. A percentage is null where the mean size is within the margin. Agreement between methods doesn't show that they're right.", "quantities": [{"quantity": "the reaction's enthalpy at 298 K, in kJ/mol", "methods_and_checks": ["Single points, in Gaussian bases, on PBE0-D3(BJ) structures, with shared vibrational and spin–orbit terms. CCSD(T) is in a triple-zeta basis, with MP2's correction to quadruple zeta. A member may never have been made. The check that follows covers only the members that are marked as within it. On 20 measured enthalpies of splitting dimers (halides of Li, Na, K, Al, Ga, In, Sn and Fe, and Al2Me6), ωB97M-V is off by a mean of 5 kJ/mol (3.1%), and passes the marks that were set beforehand."], "members": [{"member": "Zr(SiH3)4", "note": "The dimer is bridged by 3 SiH3. ωB97M-V's reaction energy is 31 kJ/mol below CCSD(T)'s 472 (both electronic), so the main value is unsure. Its own record has more doubts.", "ωB97M-V": 429.1, "PBE0-D3(BJ)": 482.3, "r²SCAN-D4": 434.3, "ωB97M(2)": 483.9, "CCSD(T)": 460.2}, {"member": "Hf(SiH3)4", "note": "The dimer is bridged by 4 SiH3.", "ωB97M-V": 456.9, "PBE0-D3(BJ)": 514.8, "r²SCAN-D4": 476.0, "ωB97M(2)": 532.8, "CCSD(T)": 470.7}], "agreement": {"margin": 4.0, "all methods": {"on_each_member's_sign": {"agree": 2, "disagree": 0}, "on_each_pair's_order": {"agree": 1, "disagree": 0}}, "PBE0-D3(BJ) against ωB97M-V": {"on_each_member's_sign": {"agree": 2, "disagree": 0}, "on_each_pair's_order": {"agree": 1, "disagree": 0}, "mean_difference": 55.5, "mean_absolute_difference_as_percent_of_the_mean_size": 12.5, "mean_absolute_difference_in_changes_between_members_as_percent_of_their_mean_size": 16.9}, "r²SCAN-D4 against ωB97M-V": {"on_each_member's_sign": {"agree": 2, "disagree": 0}, "on_each_pair's_order": {"agree": 1, "disagree": 0}, "mean_difference": 12.2, "mean_absolute_difference_as_percent_of_the_mean_size": 2.7, "mean_absolute_difference_in_changes_between_members_as_percent_of_their_mean_size": 50.0}, "ωB97M(2) against ωB97M-V": {"on_each_member's_sign": {"agree": 2, "disagree": 0}, "on_each_pair's_order": {"agree": 1, "disagree": 0}, "mean_difference": 65.3, "mean_absolute_difference_as_percent_of_the_mean_size": 14.8, "mean_absolute_difference_in_changes_between_members_as_percent_of_their_mean_size": 75.9}, "CCSD(T) against ωB97M-V": {"on_each_member's_sign": {"agree": 2, "disagree": 0}, "on_each_pair's_order": {"agree": 1, "disagree": 0}, "mean_difference": 22.4, "mean_absolute_difference_as_percent_of_the_mean_size": 5.1, "mean_absolute_difference_in_changes_between_members_as_percent_of_their_mean_size": 62.2}}}]}